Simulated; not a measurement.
{"formula": "NiS", "space_group": "P6_3/mmc", "property": "orbital make-up of the electronic states", "method": {"name": "r²SCAN, with Löwdin's projections of the states", "program": "our DFT code", "known_error": "In our tests on 61 crystals, our DFT code and VASP agreed within 0.05 eV on a centre and 1 point on a share nine times in ten, but another choice of orbitals often changes a share by 10 to 60% of itself, and typically moves a centre by 0.1 eV, or by 0.3 for an early metal's d and 0.7 for a metal's p."}, "notes": ["Our DFT code projects the states on free atoms' orbitals, made orthogonal by Löwdin's method, and our own script averages over energy, so counts and shares are approximate.", "A shell's centre is the mean energy of the middle 80% of its filled states, over all its element's atoms, and its marks are the means around their 10% and 90% points. Its count includes its share of the bonds, so a formally empty shell has one too.", "Energies are from the valence-band top, and states are counted down to −12 eV, or −17 for S 3p. A shell may have gaps between its marks, so its centre is a mean and needn't be a level. Weight in a distant band can pull a mark far out, and the centre too.", "The shares of the highest filled and the lowest empty state are means over any states that are degenerate with them. Those within 0.3 eV can differ, since a flatter band nearby can outweigh that state.", "The rest of the states lies in shells that aren't named, such as most elements' outer s, or in no orbital, as between the atoms. Most metals' empty p shells aren't projected on, so their neighbours' counts and shares take in part of that weight.", "The remaining notes are on the crystal's structure and ground state.", "r²SCAN's large moments can open a gap in a chalcogenide or pnictide of Fe, Co or Ni that is really a metal, as FeSe is, though a real gap may also be over twice as wide.", "r²SCAN can choose the wrong magnetic order, or give one to a crystal that really has none."], "structure": {"cell": {"a": 3.466, "c": 5.395}, "sites": [["Ni", "2a", 0, 0, 0], ["S", "2c", "1/3", "2/3", 0.25]], "relaxed_in": "r²SCAN", "starting_structure": "a measured one from the Crystallography Open Database"}, "values": {"filled_shells": {"Ni 3d": {"electrons_per_atom": 8.5, "centre_eV": -2.61, "lower_mark_eV": -4.9, "upper_mark_eV": -1.2}, "S 3p": {"electrons_per_atom": 4.8, "centre_eV": -4.14, "lower_mark_eV": -6.6, "upper_mark_eV": -0.9}}, "shares_within_0.3_eV_of_the_valence_band_top_percent": {"S 3p": 69, "Ni 3d": 29, "the rest": 3}, "shares_within_0.3_eV_of_the_conduction_band_bottom_percent": {"Ni 3d": 73, "S 3p": 17, "the rest": 10}, "shares_of_the_highest_filled_state_percent": {"S 3p": 73, "Ni 3d": 25, "the rest": 1}, "shares_of_the_lowest_empty_state_percent": {"Ni 3d": 79, "S 3p": 7, "the rest": 14}}, "ground_state": {"method": "r²SCAN", "program": "our DFT code", "energy_above_hull_meV_per_atom": 0, "magnetic_order": "antiferromagnetic"}, "run_times": {"this_property": ["Our DFT code, r²SCAN single point with density of states (4 atoms, 600 k-points, 3,564-point k-mesh for the density of states, spin-polarised): 11 s on 16 vCPUs (AMD EPYC)."]}}